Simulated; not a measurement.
{"formula": "RhPdGa2", "space_group": "P4/mmm", "property": "orbital make-up of the electronic states", "method": {"name": "r²SCAN, with Löwdin's projections of the states", "program": "our DFT code", "known_error": "In our tests on 61 crystals, our DFT code and VASP agreed within 0.05 eV on a centre and 1 point on a share nine times in ten, but another choice of orbitals often changes a share by 10 to 60% of itself, and typically moves a centre by 0.1 eV, or by 0.3 for an early metal's d and 0.7 for a metal's p."}, "notes": ["Our DFT code projects the states on free atoms' orbitals, made orthogonal by Löwdin's method, and our own script averages over energy, so counts and shares are approximate.", "A shell's centre is the mean energy of the middle 80% of its filled states, over all its element's atoms, and its marks are the means around their 10% and 90% points. Its count includes its share of the bonds, so a formally empty shell has one too.", "Energies are from the Fermi level, and states are counted down to −12 eV, or −17 for Ga 4s and Ga 4p. A shell may have gaps between its marks, so its centre is a mean and needn't be a level. Weight in a distant band can pull a mark far out, and the centre too.", "Densities of states are of both spins, and are converged to about 5%, except beside narrow peaks and in dips. Those at the Fermi level are averaged over about 0.1 eV, so beside a steep edge they take in its tail.", "The rest of the states lies in shells that aren't named, such as most elements' outer s, or in no orbital, as between the atoms. Most metals' empty p shells aren't projected on, so their neighbours' counts and shares take in part of that weight."], "values": {"filled_shells": {"Rh 4d": {"electrons_per_atom": 8.4, "centre_eV": -2.97, "lower_mark_eV": -5.5, "upper_mark_eV": -1.3}, "Pd 4d": {"electrons_per_atom": 9.2, "centre_eV": -4.14, "lower_mark_eV": -6.1, "upper_mark_eV": -2.3}, "Ga 4s": {"electrons_per_atom": 1.0, "centre_eV": -7.93, "lower_mark_eV": -10.4, "upper_mark_eV": -2.8}, "Ga 4p": {"electrons_per_atom": 2.1, "centre_eV": -4.78, "lower_mark_eV": -8.9, "upper_mark_eV": -1.3}}, "states_at_the_fermi_level_per_eV_per_atom": 0.42, "mean_states_per_eV_per_atom_in_ranges_from_the_fermi_level": {"−1.5 to 0 eV": 0.32, "−0.3 to 0 eV": 0.36, "0 to 0.3 eV": 0.57, "0 to 1.5 eV": 0.38}, "shares_at_the_fermi_level_percent": {"Rh 4d": 36, "Ga 4p": 28, "Ga 4s": 15, "Pd 4d": 15, "the rest": 6}, "states_at_the_fermi_level_per_eV_per_atom_of_its_element": {"Rh 4d": 0.61, "Pd 4d": 0.25, "Ga 4s": 0.13, "Ga 4p": 0.24}}, "structure": {"cell": {"a": 4.08, "c": 3.375}, "sites": [["Rh", "1a", 0, 0, 0], ["Pd", "1c", 0.5, 0.5, 0], ["Ga", "2e", 0, 0.5, 0.5]], "relaxed_in": "r²SCAN", "starting_structure": "a calculated one from the Alexandria database"}, "ground_state": {"method": "r²SCAN", "program": "our DFT code", "energy_above_hull_meV_per_atom": 90, "magnetic_order": "none"}, "notes_on_the_results": {"notes": ["Within 1.5 eV of the Fermi level the density of states, per eV and atom and averaged over about 0.1 eV, is highest (0.61) at +0.15 eV. It stays above half of that from −0.28 to +0.88 eV. Within 1.5 eV of the Fermi level it is lowest (0.26) at the upper end of that range."]}, "run_times": {"this_property": ["Our DFT code, r²SCAN single point with density of states (4 atoms, 891 k-points, 4,864-point k-mesh for the density of states): 49 s on 4 vCPUs (Intel Xeon)."]}}